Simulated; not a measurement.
{"series": "CH2C(CH2)OH* → CH2C(CH)OH* + H*, on the clean faces of conductors", "what_changes": "the face", "about": "These values are gathered from the members' own records, and the series may have further members that aren't given here. A pair of members is compared in the methods that have both. The methods disagree on it if two put it in opposite orders, each by more than any stated margin, and it's otherwise too close to tell if one is within that margin. Signs are counted likewise. A percentage is null where the mean size is within the margin. Agreement between methods doesn't show that they're right.", "quantities": [{"quantity": "the reaction's energy, in eV", "methods_and_checks": ["Plane-wave PAW DFT. rev-vdW-DF2 made the structures and vibrations, from starts that learned potentials proposed, and r²SCAN+rVV10, optB88-vdW and RPBE are single points on those structures. optB88-vdW is close kin to rev-vdW-DF2, so their agreement shows little, and RPBE has no dispersion, so it binds large fragments too weakly. A star marks what is adsorbed. Each fragment is alone in its cell on a clean face, where a film that grows is crowded and rough. Energies are electronic, with no zero-point energy unless they say so. Against 9 binding energies of H, O and small molecules on Ru, Rh and Ir, derived from measurements, the mean absolute error was 0.33 eV (29% of the mean size) in rev-vdW-DF2, 0.49 (43%) in r²SCAN+rVV10, 0.33 (29%) in optB88-vdW and 0.29 (25%) in RPBE. In rev-vdW-DF2, all of them were too strong. RPBE's error is mostly that of NH₃ and two alkanes, which it binds too weakly or not at all. In rev-vdW-DF2, 7 differences between them of over 0.2 eV (0.61 on average) were 25% off, and 100% had the right sign. So rev-vdW-DF2 missed our pass mark (0.2 eV and 25%, with differences under 50% off and 85% right in sign). Trends between faces are barely tested. No measured case had a halogen, a precursor or a large ligand, or was on Mo or a compound."], "members": [{"member": "Ir(111)", "rev-vdW-DF2": -0.06, "r²SCAN+rVV10": -0.11, "optB88-vdW": 0.05, "RPBE": -0.03}, {"member": "Ni(111)", "rev-vdW-DF2": -0.1, "r²SCAN+rVV10": -0.07, "optB88-vdW": -0.06, "RPBE": -0.07}], "agreement": {"margin": 0.05, "all methods but RPBE": {"on_each_member's_sign": {"agree": 1, "disagree": 0, "too_close_to_tell": 1}, "on_each_pair's_order": {"agree": 0, "disagree": 0, "too_close_to_tell": 1}}, "all methods": {"on_each_member's_sign": {"agree": 1, "disagree": 0, "too_close_to_tell": 1}, "on_each_pair's_order": {"agree": 0, "disagree": 0, "too_close_to_tell": 1}}, "r²SCAN+rVV10 against rev-vdW-DF2": {"on_each_member's_sign": {"agree": 2, "disagree": 0}, "on_each_pair's_order": {"agree": 0, "disagree": 0, "too_close_to_tell": 1}, "mean_difference": -0.01, "mean_absolute_difference_as_percent_of_the_mean_size": 50.0, "mean_absolute_difference_in_changes_between_members_as_percent_of_their_mean_size": null}, "optB88-vdW against rev-vdW-DF2": {"on_each_member's_sign": {"agree": 1, "disagree": 0, "too_close_to_tell": 1}, "on_each_pair's_order": {"agree": 0, "disagree": 0, "too_close_to_tell": 1}, "mean_difference": 0.075, "mean_absolute_difference_as_percent_of_the_mean_size": 93.8, "mean_absolute_difference_in_changes_between_members_as_percent_of_their_mean_size": null}, "RPBE against rev-vdW-DF2": {"on_each_member's_sign": {"agree": 1, "disagree": 0, "too_close_to_tell": 1}, "on_each_pair's_order": {"agree": 0, "disagree": 0, "too_close_to_tell": 1}, "mean_difference": 0.03, "mean_absolute_difference_as_percent_of_the_mean_size": 37.5, "mean_absolute_difference_in_changes_between_members_as_percent_of_their_mean_size": null}}}, {"quantity": "the barrier, as the rise from the reactants to the highest of them, the top and the products, in eV", "methods_and_checks": ["Plane-wave PAW DFT. rev-vdW-DF2 made the structures and vibrations, from starts that learned potentials proposed, and r²SCAN+rVV10, optB88-vdW and RPBE are single points on those structures. optB88-vdW is close kin to rev-vdW-DF2, so their agreement shows little, and RPBE has no dispersion, so it binds large fragments too weakly. A star marks what is adsorbed. Each fragment is alone in its cell on a clean face, where a film that grows is crowded and rough. Energies are electronic, with no zero-point energy unless they say so. Against 15 barriers of small molecules on Ru, Rh, Ir and NiAl, derived from measurements (three are those of functionals that match molecular beams, one of them RPBE), the mean absolute error was 0.41 eV (46% of the mean size) in rev-vdW-DF2, 0.50 (55%) in r²SCAN+rVV10, 0.35 (39%) in optB88-vdW and 0.16 (18%) in RPBE. On average rev-vdW-DF2 put the 7 from the gas 0.56 eV (77%) too low, the 5 splittings on the surface 0.29 eV (31%) too low and the 3 recombinations 0.28 eV (22%) too high. In rev-vdW-DF2, 29 differences between them of over 0.2 eV (0.87 on average) were 58% off, and 86% had the right sign. So rev-vdW-DF2 missed our pass mark (0.2 eV and 25%, with differences under 50% off and 85% right in sign). RPBE met it. Trends between faces are barely tested. No measured case had a halogen, a precursor or a large ligand, or was on Mo or a silicide."], "members": [{"member": "Ir(111)", "rev-vdW-DF2": 0.58, "r²SCAN+rVV10": 0.57, "optB88-vdW": 0.72, "RPBE": 0.63}, {"member": "Ni(111)", "rev-vdW-DF2": 0.52, "r²SCAN+rVV10": 0.58, "optB88-vdW": 0.57, "RPBE": 0.57}], "agreement": {"margin": 0.05, "all methods but RPBE": {"on_each_member's_sign": {"agree": 2, "disagree": 0}, "on_each_pair's_order": {"agree": 0, "disagree": 0, "too_close_to_tell": 1}}, "all methods": {"on_each_member's_sign": {"agree": 2, "disagree": 0}, "on_each_pair's_order": {"agree": 0, "disagree": 0, "too_close_to_tell": 1}}, "r²SCAN+rVV10 against rev-vdW-DF2": {"on_each_member's_sign": {"agree": 2, "disagree": 0}, "on_each_pair's_order": {"agree": 0, "disagree": 0, "too_close_to_tell": 1}, "mean_difference": 0.025, "mean_absolute_difference_as_percent_of_the_mean_size": 6.4, "mean_absolute_difference_in_changes_between_members_as_percent_of_their_mean_size": 116.7}, "optB88-vdW against rev-vdW-DF2": {"on_each_member's_sign": {"agree": 2, "disagree": 0}, "on_each_pair's_order": {"agree": 1, "disagree": 0}, "mean_difference": 0.095, "mean_absolute_difference_as_percent_of_the_mean_size": 17.3, "mean_absolute_difference_in_changes_between_members_as_percent_of_their_mean_size": 150.0}, "RPBE against rev-vdW-DF2": {"on_each_member's_sign": {"agree": 2, "disagree": 0}, "on_each_pair's_order": {"agree": 1, "disagree": 0}, "mean_difference": 0.05, "mean_absolute_difference_as_percent_of_the_mean_size": 9.1, "mean_absolute_difference_in_changes_between_members_as_percent_of_their_mean_size": 0.0}}}]}